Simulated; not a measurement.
{"formula": "C7H2AgI3O2", "space_group": "P2_1/c", "property": "spin–orbit splittings at the band edges", "method": {"name": "r²SCAN with spin–orbit coupling", "program": "dft", "known_error": "In our tests on 11 semiconductors with no atom heavier than tellurium, r²SCAN's split-off energies were typically 5% under the measured ones (in Carrier and Wei, arXiv:cond-mat/0403409), while its gaps are usually too narrow, and its spin splittings have had only one test against measurement (Sakano et al., arXiv:1205.3005)."}, "notes": ["The bands, and so the gap, were made self-consistent with spin–orbit coupling, with no atom moved.", "The crystal has an inversion, which with time reversal keeps every level twofold, so no band's spins are split.", "Coordinates of k are in the reciprocal axes of the conventional cell.", "The remaining notes are on the crystal's structure and ground state.", "r²SCAN+rVV10 puts Cu's and Ag's filled d levels too high, so such a compound's gap is typically 1 to 2 eV too narrow, and can close."], "structure": {"cell": {"a": 12.939, "b": 5.714, "c": 16.325, "beta": 120.77}, "sites": [["Ag", "4e", 0.0194, 0.1984, 0.0559], ["H", "4e", 0.2816, 0.104, 0.6818], ["H", "4e", 0.411, 0.2076, 0.4736], ["C", "4e", 0.1385, 0.7409, 0.1646], ["C", "4e", 0.2131, 0.6345, 0.3386], ["C", "4e", 0.2132, 0.5985, 0.2537], ["C", "4e", 0.2823, 0.0124, 0.9162], ["C", "4e", 0.2847, 0.077, 0.7487], ["C", "4e", 0.3571, 0.1816, 0.9124], ["C", "4e", 0.358, 0.2113, 0.8285], ["O", "4e", 0.0752, 0.6261, 0.0887], ["O", "4e", 0.1463, 0.5408, 0.672], ["I", "4e", 0.1061, 0.6022, 0.8474], ["I", "4e", 0.2729, 0.0112, 0.0408], ["I", "4e", 0.464, 0.0189, 0.3227]], "relaxed_in": "r²SCAN+rVV10", "starting_structure": "a measured one from the Crystallography Open Database"}, "values": {"r²SCAN_gap_without_the_coupling_eV": 2.45, "r²SCAN_gap_with_the_coupling_eV": 2.44, "valence_top_at": "near k = (0.25, 0.5, 0.17)", "conduction_bottom_at": "Γ", "valence_spin_splitting_meV": 0, "valence_spin_splitting_coefficient_α_eV_Å": 0, "conduction_spin_splitting_meV": 0, "conduction_spin_splitting_coefficient_α_eV_Å": 0}, "ground_state": {"method": "r²SCAN+rVV10", "program": "dft", "energy_above_hull_meV_per_atom": 350, "magnetic_order": "none"}, "notes_on_the_results": {"notes": ["Without the coupling, neither edge is a threefold level that lies clear of the other bands, so no split-off energy is given."]}, "run_times": {"this_property": ["r²SCAN single point, 2 runs (60 atoms): 18 s (12 k-points) and 22 s (40 k-points) on 16 vCPUs.", "r²SCAN single point with band energies, 3 runs (60 atoms, 12 k-points): from 12 s (bands at 10 k-points) to 53 s (bands at 46 k-points) on 16 vCPUs, summing to 85 s.", "r²SCAN+SOC single point with band energies (60 atoms, 12 k-points, with a search for the band edges over many further k-points): 43 s on 16 vCPUs (AMD EPYC).", "Together these used 45 vCPU-minutes."]}}